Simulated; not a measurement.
{"formula": "RuSi", "space_group": "P2_13", "property": "self-trapping of a carrier as a small polaron", "of": {"carrier": "hole"}, "method": {"name": "r²SCAN supercell at one k-point, searched from several distortions in PBEsol, with the carrier's self-interaction avoided by taking its energy from an orbital of the distorted, neutral cell and its forces from a run with a twentieth of it, and corrected for the cell's size", "program": "VASP 6.6.1, with our DFT code for the permittivities, and pydefect 0.10.1 for the correction", "known_error": "In 34 cases in oxides and halides, of which only three were free holes, it agreed with measurement on whether a carrier traps itself."}, "notes": ["The remaining notes are on the crystal's structure and ground state.", "In an intermetallic compound, boride, carbide or silicide of a transition metal, the gap in r²SCAN can be too wide as well as too narrow."], "caution": "Some of these results are doubtful; see the notes after them.", "values": {"trapping_energy_eV": null}, "structure": {"cell": {"a": 4.705}, "sites": [["Ru", "4a", 0.1207, 0.1207, 0.1207], ["Si", "4a", 0.4125, 0.4125, 0.4125]], "relaxed_in": "r²SCAN", "starting_structure": "a calculated one from the Materials Project"}, "ground_state": {"method": "r²SCAN", "program": "our DFT code", "energy_above_hull_meV_per_atom": 0, "magnetic_order": "none"}, "notes_on_the_results": {"notes": ["The supercell has 72 atoms, and its images lie 10.5 Å apart. In that cell, at one mean-value k-point, away from Γ, VASP relaxed four starting distortions with PBEsol. In r²SCAN, at that k-point, the undistorted cell's highest filled orbital is 91% on Ru and 9% on Si, counting only what lies within spheres about the atoms. The hole's level is the energy of the highest filled orbital of the distorted, neutral cell.", "Self-trapping energy: not settled, since from one starting structure its level reached the other band edge, which a semilocal gap puts too near, and the method can't follow it there.", "No starting structure that finished left the hole localised."]}, "run_times": {"this_property": ["Our DFT code, r²SCAN single point (8 atoms, 5×5×5 k-mesh): 2 s on 4 vCPUs (AMD EPYC).", "Our DFT code, r²SCAN DFPT permittivity and Born charges with their ground state (8 atoms, 5×5×5 k-mesh): 69 s on 4 vCPUs (AMD EPYC).", "Our DFT code, r²SCAN DFPT Γ-point phonons with their ground state (8 atoms, 5×5×5 k-mesh): 4.8 min on 4 vCPUs (AMD EPYC)."]}}